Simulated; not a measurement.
{"formula": "Sc2NbSi2", "space_group": "P4/mbm", "property": "Bader charges", "method": {"name": "r²SCAN, with Bader's analysis of the density", "program": "our DFT code", "known_error": "In our tests on over 100 crystals, our DFT code's and VASP's mean charges of an element differed by 0.01 e in the median, and by about 0.3 e at most, in perchlorates, where our DFT code's match a calculation with all the electrons."}, "notes": ["A Bader charge is not an oxidation state: in a salt it's usually smaller, and in an alloy it also counts how the atoms share the space.", "Our own script averages the atoms' charges, and gives any maximum of the density on a bond between two like atoms of a non-metal or metalloid to those atoms.", "Electrons between the atoms, as in an electride, count as an atom's unless the density has a maximum there."], "caution": "The crystal's structure or ground state is in some doubt; see the notes after the results.", "structure": {"cell": {"a": 6.897, "c": 3.81}, "sites": [["Sc", "4g", 0.1755, 0.6755, 0], ["Nb", "2b", 0, 0, 0.5], ["Si", "4h", 0.3747, 0.8747, 0.5]], "relaxed_in": "r²SCAN", "starting_structure": "a calculated one from the Alexandria database"}, "values": {"mean_charges_e": {"Sc": 1.5, "Nb": 0.15, "Si": -1.57}, "mean_basin_volumes_Å3": {"Sc": 11.2, "Nb": 22.1, "Si": 23.1}}, "ground_state": {"method": "r²SCAN", "program": "our DFT code", "energy_above_hull_meV_per_atom": 105, "magnetic_order": "antiferromagnetic"}, "notes_on_the_results": {"notes": ["The remaining notes are on the crystal's structure and ground state.", "Only some starts reach its moments, and DFT often gives such a metal moments that the real one lacks, so this one's may not be real."]}, "run_times": {"this_property": ["Our DFT code, r²SCAN single point with Bader charges, 2 runs (20 atoms, 250 k-points, spin-polarised): 20 to 52 s each on 16 vCPUs."]}}